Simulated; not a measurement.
{"formula": "Pt12AgSn3", "space_group": "P4/mmm", "property": "plasma frequency and Fermi velocity", "method": {"name": "r²SCAN", "program": "The DFT code and BoltzTraP2 26.3.1", "known_error": "In our tests on 28 metals, its plasma frequencies missed the measured ones by 13% in the median and were mostly too high, most of all in the magnets Fe and FeSn, at 1.7 and 2.6 times the measured."}, "notes": ["BoltzTraP2 interpolated the bands from 540 irreducible k-points. The sums over the Fermi surface are at 300 K, without spin–orbit coupling. The plasma frequency is Drude's, unscreened. All electrons are taken to have one mean free path λ, which isn't calculated. Correlations that make electrons heavier are left out."], "values": {"plasma_frequency_eV": 3.12, "rms_fermi_velocity_1e5_m_per_s": 2.99, "resistivity_times_mean_free_path_1e-16_ohm_m2": 17.3, "lowest_plasma_frequency_eV": 1.92, "highest_plasma_frequency_eV": 3.57, "resistivity_times_mean_free_path_along_best_axis_1e-16_ohm_m2": 13.9, "resistivity_times_mean_free_path_along_worst_axis_1e-16_ohm_m2": 34.2}, "structure": {"cell": {"a": 4.004, "c": 16.106}, "sites": [["Pt", "1a", 0, 0, 0], ["Pt", "1b", 0, 0, 0.5], ["Pt", "2g", 0, 0, 0.2513], ["Pt", "4i", 0, 0.5, 0.1239], ["Pt", "4i", 0, 0.5, 0.3746], ["Ag", "1c", 0.5, 0.5, 0], ["Sn", "1d", 0.5, 0.5, 0.5], ["Sn", "2h", 0.5, 0.5, 0.2439]], "relaxed_in": "r²SCAN", "starting_structure": "a calculated one from the Alexandria database"}, "ground_state": {"method": "r²SCAN", "program": "dft", "energy_above_hull_meV_per_atom": 21, "magnetic_order": "none"}, "notes_on_the_results": {"notes": ["The plasma frequency is 3.57 eV in the ab plane and 1.92 along c, with a root mean square of 3.12. On their own k-mesh, these sums have 0.67 states per eV and atom at the Fermi level.", "The resistivity times λ is 13.9 × 10⁻¹⁶ Ω m² in the ab plane and 34.2 along c, with a harmonic mean of 17.3."]}, "run_times": {"this_property": ["r²SCAN single point with band energies, 7 runs (16 atoms, 196 k-points): from 15 s (bands at 40 k-points) to 64 s (bands at 320 k-points) on 16 vCPUs, summing to 4.8 min.", "BoltzTraP2, band interpolation and Boltzmann transport, 4 runs (16 atoms): from 4 s (12 bands, 40 irreducible k-points) to 5 s (13 bands, 540 irreducible k-points) on 4 vCPUs (Intel Xeon), summing to 17 s.", "Together these used 78 vCPU-minutes."]}}